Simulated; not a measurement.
{"title": "On SnF₄(001), one Sn atom takes 3 HCOO in exchange for the surface's halide", "sort": "ligand exchange", "process": "A model of a step in thermal atomic layer etching. Materials and reagents are varied systematically, so this pair needn't be a known or workable etch.", "surface": "SnF₄(001). The reacting atom is one of the top Sn atoms, chosen for its low coordination. It starts with 6 F as neighbours, of which 2 F are terminal.", "notation": "Each energy is that of its equation's right side less the left, so it's negative where energy is released. What isn't in square brackets is a gas.", "series": [{"series": "On fluorides and fluorinated surfaces, a metal atom takes 3 HCOO in exchange for the surface's halide", "what_changes": "the surface", "here": "SnF₄(001)"}, {"series": "On SnF₄(001), one Sn atom takes 3 of an anionic ligand in exchange for the surface's halide", "what_changes": "the ligand", "here": "HCOO"}, {"series": "On SnF₄(001), one Sn atom takes one HCOO after another", "what_changes": "their number", "here": 3}], "method": {"slab": "The slab was cut from the crystal, at r²SCAN+rVV10's lattice, as a stoichiometric and nonpolar one whose ending the learned potential PET-MAD chose. Both its sides were relaxed in r²SCAN+rVV10 before its lowest atoms were held. For this record DFT relaxed all but the 40 held atoms of the slab's 150 (Sn₃₀F₁₂₀), in a periodic cell of 12.84 by 12.84 Å at 90° (1.65 nm²) that is 30 Å high.", "dft": "Plane-wave PAW DFT in our DFT code, with a cutoff of 570 eV (around which the plane waves fade out), the Γ point alone, Gaussian smearing of 0.02 eV and a dipole correction. Each gas is one molecule in a box, at the same cutoff. Structures were converged on r²SCAN+rVV10's own forces, to 0.03 eV/Å unless a doubt says otherwise, by our optimiser, in which a learned potential only chooses the next point. Each energy is then a single point with a search for lower electronic states, magnetic ones included. The values in HSE06-D3(BJ), rev-vdW-DF2, RPBE and ωB97M-V are such single points on r²SCAN+rVV10's structures, and not those methods' own minima or saddles. RPBE has no dispersion term, so can put a state that dispersion binds, as it does a large adsorbed molecule, far too high. The values on a finer k-mesh are single points on the same structures.", "search": "Each changed surface was searched with the potential PET-MAD-S 1.6, learned from r²SCAN without spin, with D3(BJ) added, in 480 to 528 relaxations from random starts, short hot dynamics, ligands placed anew and hops of anions. Only forms in which every ligand is whole and bonded to the reacting atom, and no other metal atom has moved by over 1.6 Å, were counted. Those counts include a deeper search, from new starts and with more moves of anions, for the surface with 2 HCOO on its Sn atom and 2 F fewer, the surface with 3 HCOO on its Sn atom and 3 F fewer and the surface without its Sn atom and 4 F. The vacancy was also searched without the limit on moves, which gained 0.1 eV at most. Molecules' shapes and spins were searched with the learned potential OrbMol-v2. DFT relaxed the lowest one or few of each, and its own lowest is given. A lower form may exist.", "crystal": "The bulk crystal is SnF₄ in the space group I4/mmm, relaxed in r²SCAN+rVV10, with a 6×6×7 mesh of k-points."}, "known_errors": ["This sort missed our check against the temperatures at which chlorosilanes and TiCl₄ begin to etch fluoride powders, which tests only an order. Over 17 cases, the energy of an atom's whole removal from one flat face in r²SCAN+rVV10 put 28 of 38 like pairs (74%) in the measured order, where the mark was 75% and chance gives 50%. Those cases rest on seven slabs, and no other ligand or sort of surface was tested.", "A search with twice the effort and another seed led DFT to a form of one of the changed surfaces over 0.1 eV lower in 11 of 46 repeated cases (by up to 1.33 eV). Those repeats were made without any deeper search. On halides, slabs with 1.5 to 2.1 times the atoms changed 12 cases' energies by 0.076 eV on average (2.1% of their mean size), and by at most 0.22. VASP, on the same structures and where it found the same total moments, changed 26 cases' energies by 0.035 eV on average (1.3% of their mean size), and by at most 0.18. A finer k-mesh changed 24 cases' energies by 0.007 eV on average (0.2% of their mean size), and by at most 0.08.", "With two or more ligands on the atom, one search alone can miss a far lower form. ", "Molecules and crystals passed our check of the changes between like cases, against measured or tabulated enthalpies, which include the vibrations that these energies lack. r²SCAN+rVV10's mean errors, with their shares of the enthalpies' mean size, were 0.17 eV (5%) for 19 sublimations of halides, 0.10 eV (9%) for 13 gaseous dimers and adducts, 0.31 eV (33%) for 9 gas reactions that each exchange two to four F for Cl (half of it from InF₃ alone) and 0.33 eV (35%) for 4 reactions that form gaseous acetylacetonates. In the first two groups its values mostly lie above the enthalpies. On r²SCAN+rVV10's structures the four shares were 4, 8, 50 and 52% in HSE06-D3(BJ); 11, 10, 39 and 46% in rev-vdW-DF2; 43, 42, 41 and 53% in RPBE; 4, 5, 35 and 24% in ωB97M-V.", "Energies are electronic ones, extrapolated to no smearing, with no zero-point, thermal or entropy terms and no spin–orbit coupling. They hold for this slab and coverage, and the slab's size wasn't varied for this case.", "These are differences between minima. No barrier was calculated, nor any decomposition of the ligands, and each gas is the one written molecule, though some would condense or form larger ones."], "values": [{"quantity": "energy to take up the last ligand from its acid", "definition": "[the surface with 2 HCOO on its Sn atom and 2 F fewer] + HCOOH → [the surface with 3 HCOO on its Sn atom and 3 F fewer] + HF", "eV": {"r²SCAN+rVV10": 0.06, "HSE06-D3(BJ)": 0.05, "rev-vdW-DF2": 0.14, "RPBE": 0.57, "ωB97M-V": 0.03, "r²SCAN+rVV10 on a finer k-mesh": 0.06}, "agreement": "The 4 methods with dispersion agree on the sign, and span 0.11 eV. RPBE, without dispersion, has the same sign as r²SCAN+rVV10."}, {"quantity": "energy for the atom to leave with its ligands", "definition": "[the surface with 3 HCOO on its Sn atom and 3 F fewer] → [the surface without its Sn atom and 4 F] + SnF(HCOO)₃", "eV": {"r²SCAN+rVV10": 3.81, "HSE06-D3(BJ)": 3.32, "rev-vdW-DF2": 2.69, "RPBE": 0.28, "ωB97M-V": 3.73, "r²SCAN+rVV10 on a finer k-mesh": 3.81}, "agreement": "The 4 methods with dispersion agree on the sign, and span 1.12 eV, or 29% of r²SCAN+rVV10's value. RPBE, without dispersion, has the same sign as r²SCAN+rVV10."}, {"quantity": "energy for the atom to leave as its plain halide", "definition": "[the starting surface] → [the surface without its Sn atom and 4 F] + SnF₄", "eV": {"r²SCAN+rVV10": 4.56, "HSE06-D3(BJ)": 4.04, "rev-vdW-DF2": 3.28, "RPBE": 1.47, "ωB97M-V": 4.3, "r²SCAN+rVV10 on a finer k-mesh": 4.56}, "agreement": "The 4 methods with dispersion agree on the sign, and span 1.28 eV, or 28% of r²SCAN+rVV10's value. RPBE, without dispersion, has the same sign as r²SCAN+rVV10."}, {"quantity": "energy of the whole removal from this site", "definition": "[the starting surface] + 3 HCOOH → [the surface without its Sn atom and 4 F] + SnF(HCOO)₃ + 3 HF", "eV": {"r²SCAN+rVV10": 3.94, "HSE06-D3(BJ)": 3.62, "rev-vdW-DF2": 2.82, "RPBE": 1.56, "ωB97M-V": 3.8, "r²SCAN+rVV10 on a finer k-mesh": 3.95}, "agreement": "The 4 methods with dispersion agree on the sign, and span 1.12 eV, or 28% of r²SCAN+rVV10's value. RPBE, without dispersion, has the same sign as r²SCAN+rVV10."}, {"quantity": "energy of the whole removal from the bulk crystal", "definition": "[one Sn atom's share of the bulk crystal] + 3 HCOOH → SnF(HCOO)₃ + 3 HF", "eV": {"r²SCAN+rVV10": 1.51, "HSE06-D3(BJ)": 1.33, "rev-vdW-DF2": 1.01, "RPBE": 0.38, "ωB97M-V": 1.47}, "agreement": "The 4 methods with dispersion agree on the sign, and span 0.50 eV, or 33% of r²SCAN+rVV10's value. RPBE, without dispersion, has the same sign as r²SCAN+rVV10."}], "states": {"about": "All of these are r²SCAN+rVV10's, unless a key names another method. An atom's number is its place in the cell, and a bonded neighbour is any atom within about 1.3 times the sum of the covalent radii. A slab's gap and edges are those of the whole thin slab at its k-points, surface states and underside included, so they aren't the material's own. Where a molecule has no bound empty level, its LUMO is a state of its box. The dipole is the whole cell's, and is positive where its positive end is on top. Numbers differ from state to state. Positions are those of the reacting atom, its ligands and their bonded neighbours, or of the atoms around a vacancy, with the vacuum along +z.", "each": [{"state": "the starting surface", "formula": "Sn₃₀F₁₂₀", "bonded_neighbours_Å": {"Sn13": "F79 1.87, F80 1.89, F78 2.03, F83 2.03, F117 2.03, F92 2.03"}, "bonds_that_tie_it_to_the_surface_Å": {"Sn13": [2.03, 2.03, 2.03, 2.03]}, "bader_charges_e": {"Sn13": 2.87}, "gap_eV": {"r²SCAN+rVV10": 4.47, "HSE06-D3(BJ)": 5.94}, "band_edges_from_the_vacuum_eV": {"r²SCAN+rVV10": {"highest_filled": -11.32, "lowest_empty": -6.85}, "HSE06-D3(BJ)": {"highest_filled": -12.55, "lowest_empty": -6.61}}, "dipole_e_Å": 0.0, "positions_Å": "Sn13 6.42 0.00 15.54; F78 7.06 1.93 15.56; F79 6.42 0.00 17.41; F80 6.42 0.00 13.65; F83 8.35 -0.64 15.56; F92 5.78 -1.93 15.56; F117 4.49 0.64 15.56"}, {"state": "the surface with 2 HCOO on its Sn atom and 2 F fewer", "formula": "Sn₃₀C₂H₂O₄F₁₁₈", "other_starts_relaxed_by_dft_lie_higher_by_eV": [0.04, 0.06, 0.11, 0.12, 0.18, 0.29], "bonded_neighbours_Å": {"Sn13": "F79 1.90, F69 2.05, F82 2.06, F77 2.15, F91 2.19, O155 2.09, O149 2.15"}, "bonds_that_tie_it_to_the_surface_Å": {"Sn13": [2.05, 2.06, 2.15, 2.19]}, "ligands'_bonds_to_metal_atoms_Å": ["HCOO: O149–Sn13 2.15, O151–Sn4 2.03", "HCOO: O153–Sn22 2.06, O155–Sn13 2.09"], "rise_from_its_starting_place_Å": 0.51, "bader_charges_e": {"Sn13": 2.78, "O149": -1.24, "O151": -1.22, "O153": -1.24, "O155": -1.18, "sum over the ligands": -1.12}, "gap_eV": {"r²SCAN+rVV10": 3.96, "HSE06-D3(BJ)": 5.17}, "dipole_e_Å": 1.0}, {"state": "the surface with 3 HCOO on its Sn atom and 3 F fewer", "formula": "Sn₃₀C₃H₃O₆F₁₁₇", "other_starts_relaxed_by_dft_lie_higher_by_eV": [0.0, 0.15, 0.15, 0.16, 0.25, 0.29], "bonded_neighbours_Å": {"Sn13": "F79 1.89, F77 2.01, F82 2.05, O150 2.08, O156 2.08, O154 2.12"}, "bonds_that_tie_it_to_the_surface_Å": {"Sn13": [2.01, 2.05]}, "ligands'_bonds_to_metal_atoms_Å": ["HCOO: O148–Sn16 2.08, O150–Sn13 2.08", "HCOO: O152–Sn4 2.05, O154–Sn13 2.12", "HCOO: O156–Sn13 2.08, O158–Sn13 2.70, O158–Sn22 2.16"], "rise_from_its_starting_place_Å": 0.83, "bader_charges_e": {"Sn13": 2.72, "O148": -1.23, "O150": -1.22, "O152": -1.22, "O154": -1.24, "O156": -1.19, "O158": -1.24, "sum over the ligands": -1.74}, "gap_eV": {"r²SCAN+rVV10": 4.03, "HSE06-D3(BJ)": 5.31}, "band_edges_from_the_vacuum_eV": {"r²SCAN+rVV10": {"highest_filled": -9.52, "lowest_empty": -5.49}, "HSE06-D3(BJ)": {"highest_filled": -10.52, "lowest_empty": -5.21}}, "dipole_e_Å": 1.2, "positions_Å": "Sn4 10.41 -1.21 15.40; Sn13 7.01 0.29 16.37; Sn16 4.98 -4.18 15.69; Sn22 2.34 0.97 15.92; F77 7.28 2.05 15.44; F79 6.07 -0.18 14.79; F82 8.49 -0.65 15.32; O148 5.70 -2.36 16.39; C149 6.43 -2.34 17.42; O150 7.06 -1.29 17.73; H151 6.54 -3.21 18.06; O152 10.30 -0.79 17.39; C153 9.72 0.22 17.92; O154 8.71 0.84 17.50; H155 10.16 0.56 18.86; O156 6.08 1.40 17.87; C157 4.86 1.56 17.57; O158 4.41 1.01 16.54; H159 4.23 2.17 18.23"}, {"state": "HCOOH", "formula": "CH₂O₂", "bonded_neighbours_Å": {"H1": "O2 0.97"}, "bader_charges_e": {"H1": 0.59, "O4": -1.21}}, {"state": "HF", "formula": "HF", "bonded_neighbours_Å": {"H1": "F2 0.92"}, "bader_charges_e": {"H1": 0.72, "F2": -0.72}}, {"state": "the surface without its Sn atom and 4 F", "formula": "Sn₂₉F₁₁₆", "other_starts_relaxed_by_dft_lie_higher_by_eV": [0.0, 0.07, 0.16], "bonded_neighbours_Å": {"F82": "Sn4 1.90", "F78": "Sn21 1.90", "F77": "Sn10 1.86", "F79": "Sn20 1.90", "Sn21": "F113 1.88, F78 1.90, F114 1.92, F123 2.08, F112 2.10, F143 2.13", "Sn15": "F92 1.86, F93 1.88, F102 2.00, F124 2.01, F91 2.04", "Sn10": "F77 1.86, F70 1.88, F67 2.00, F68 2.01, F69 2.04", "Sn20": "F105 1.89, F79 1.90, F111 2.02, F75 2.03, F99 2.04, F110 2.04"}, "gap_eV": {"r²SCAN+rVV10": 3.42, "HSE06-D3(BJ)": 4.88}, "dipole_e_Å": 0.05, "positions_Å": "Sn10 7.72 16.62 15.20; Sn15 5.11 9.08 15.18; Sn20 5.14 15.41 11.73; Sn21 2.71 14.12 15.61; F77 7.22 15.30 16.40; F78 4.50 13.52 15.63; F79 5.30 15.49 13.62; F82 8.34 12.18 15.63"}, {"state": "SnF(HCOO)₃", "formula": "SnC₃H₃O₆F", "bonded_neighbours_Å": {"Sn1": "F2 1.90, O11 2.16, O3 2.16, O7 2.16, O13 2.20, O9 2.24, O5 2.24, C12 2.51, C8 2.54, C4 2.54"}, "bader_charges_e": {"Sn1": 2.57, "F2": -0.71, "O3": -1.21, "O5": -1.22, "O7": -1.21, "O9": -1.22, "O11": -1.21, "O13": -1.2}, "homo_lumo_gap_eV": {"r²SCAN+rVV10": 5.81, "HSE06-D3(BJ)": 6.99}, "positions_Å": "Sn1 8.74 8.75 9.03; F2 10.15 7.46 9.09; O3 7.54 7.98 10.66; C4 6.96 7.15 9.89; O5 7.26 7.11 8.67; H6 6.21 6.48 10.30; O7 9.44 10.06 10.59; C8 10.19 10.69 9.79; O9 10.22 10.36 8.58; H10 10.81 11.51 10.15; O11 7.22 10.12 8.36; C12 7.49 9.84 7.15; O13 8.39 9.01 6.88; H14 6.92 10.33 6.35"}, {"state": "SnF₄", "formula": "SnF₄", "bonded_neighbours_Å": {"Sn1": "F5 1.88, F4 1.88, F2 1.88, F3 1.88"}, "bader_charges_e": {"Sn1": 2.72, "F5": -0.68}}]}, "run_times": ["r²SCAN+rVV10 relaxation in our DFT code, with the learned potential PET-MAD choosing the steps, 24 runs (145 to 159 atoms): 55 to 262 s each on 16 vCPUs (AMD EPYC, Intel Xeon).", "r²SCAN+rVV10 single point in our DFT code, with a search for lower electronic states, 29 runs (145 to 159 atoms): 74 to 1,191 s each on 16 vCPUs (AMD EPYC, AMD EPYC 9755, Intel Xeon).", "search for low forms with the learned potential PET-MAD and D3(BJ), 9 runs (145 to 159 atoms): 1,946 to 8,498 s each on 16 vCPUs (AMD EPYC, Intel Xeon).", "search for low forms with the learned potential PET-MAD and D3(BJ) (150 atoms): 3,029 s on 32 vCPUs (AMD EPYC).", "rev-vdW-DF2 single point in our DFT code, with a search for lower electronic states, 5 runs (145 to 159 atoms): 54 to 146 s each on 16 vCPUs (AMD EPYC, AMD EPYC 9755).", "RPBE single point in our DFT code, with a search for lower electronic states, 5 runs (145 to 159 atoms): 41 to 233 s each on 16 vCPUs (AMD EPYC, Intel Xeon).", "HSE06-D3(BJ) single point in our DFT code, with a search for lower electronic states, 2 runs (145 to 150 atoms): 19 to 20 s each on one H200.", "ωB97M-V single point in our DFT code, with a search for lower electronic states, 2 runs (145 to 150 atoms): 34 to 40 s each on one H200.", "HSE06-D3(BJ) single point in our DFT code, with a search for lower electronic states, 2 runs (156 to 159 atoms): 20 to 21 s each on one H100.", "ωB97M-V single point in our DFT code, with a search for lower electronic states, 2 runs (156 to 159 atoms): 45 to 49 s each on one H100.", "search for a molecule's low forms with the learned potential OrbMol-v2, 4 runs (2 to 14 atoms): 11 to 34 s each on 8 vCPUs (AMD EPYC).", "r²SCAN+rVV10 relaxation of a molecule in our DFT code, with the learned potential OrbMol-v2 choosing the steps, 4 runs (2 to 14 atoms): 12 to 81 s each on 16 vCPUs (AMD EPYC, Intel Xeon).", "r²SCAN+rVV10 single point of a molecule in our DFT code, with a search for lower electronic states, 6 runs (2 to 5 atoms): 27 to 94 s each on 8 vCPUs (AMD EPYC, Intel Xeon).", "rev-vdW-DF2 single point of a molecule in our DFT code, with a search for lower electronic states, 3 runs (2 to 5 atoms): 18 to 21 s each on 8 vCPUs (AMD EPYC).", "RPBE single point of a molecule in our DFT code, with a search for lower electronic states, 3 runs (2 to 5 atoms): 9 to 13 s each on 8 vCPUs (AMD EPYC).", "HSE06-D3(BJ) single point of a molecule in our DFT code, with a search for lower electronic states, 2 runs (2 to 5 atoms): 19 to 28 s each on 8 vCPUs (AMD EPYC).", "ωB97M-V single point of a molecule in our DFT code, with a search for lower electronic states, 2 runs (2 to 5 atoms): 66 to 72 s each on 8 vCPUs (AMD EPYC).", "r²SCAN+rVV10 single point of a molecule in our DFT code, with a search for lower electronic states, 2 runs (14 atoms): 61 to 158 s each on 16 vCPUs (Intel Xeon).", "rev-vdW-DF2 single point of a molecule in our DFT code, with a search for lower electronic states (14 atoms): 56 s on 16 vCPUs (Intel Xeon).", "RPBE single point of a molecule in our DFT code, with a search for lower electronic states (14 atoms): 32 s on 16 vCPUs (Intel Xeon).", "HSE06-D3(BJ) single point of a molecule in our DFT code, with a search for lower electronic states (14 atoms): 96 s on 16 vCPUs (Intel Xeon).", "ωB97M-V single point of a molecule in our DFT code, with a search for lower electronic states (14 atoms): 216 s on 16 vCPUs (AMD EPYC).", "HSE06-D3(BJ) single point of a molecule in our DFT code, with a search for lower electronic states (5 atoms): 10 s on one H200.", "ωB97M-V single point of a molecule in our DFT code, with a search for lower electronic states (5 atoms): 13 s on one H200.", "HSE06-D3(BJ) single point in our DFT code, with a search for lower electronic states (145 atoms): 587 s on 16 vCPUs (Intel Xeon 6975P-C).", "ωB97M-V single point in our DFT code, with a search for lower electronic states (145 atoms): 1,337 s on 16 vCPUs (AMD EPYC).", "r²SCAN+rVV10 single point of the bulk crystal in our DFT code, with a search for lower electronic states (5 atoms): 7 s on 16 vCPUs (AMD EPYC).", "rev-vdW-DF2 single point of the bulk crystal in our DFT code, with a search for lower electronic states (5 atoms): 5 s on 16 vCPUs (AMD EPYC).", "RPBE single point of the bulk crystal in our DFT code, with a search for lower electronic states (5 atoms): 6 s on 16 vCPUs (AMD EPYC).", "HSE06-D3(BJ) single point of the bulk crystal in our DFT code, with a search for lower electronic states (5 atoms): 16 s on one H200.", "ωB97M-V single point of the bulk crystal in our DFT code, with a search for lower electronic states (5 atoms): 18 s on one H100."]}